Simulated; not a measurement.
{"formula": "Ti3Cu4Ga2", "space_group": "C2/m", "property": "relaxed structure and formation energy", "method": {"name": "r²SCAN", "program": "dft", "known_error": "On alloys and other crystals with few anions or none in our tests, it missed measured formation enthalpies by 0.05 eV per atom and volumes by 1.5% on average. Its competing phases and elements may have used any of our builds. Put on one zero, their energies agreed within 0.13 meV per atom in nine of ten, but about one magnetic run in fifty ended in another state."}, "notes": ["A learned potential took the relaxation's first steps, and DFT finished it. No distortion of lower symmetry was looked for, except any that an order of spins or orbitals brings, so the crystal may be unstable against one.", "The hull is built from a list of measured and predicted phases of these elements, in the same method. Most of those were relaxed by a learned potential and then loosely by DFT, which in a few left the potential's cell as it was.", "In our tests the cohesive energies of 22 transition metals missed by 0.4 eV per atom on average, and a compound carries its elements' errors in proportion.", "The states at the Fermi level are averaged over about 0.1 eV.", "A label such as Ti1 counts that element's sites, in the structure's order.", "The formation energy is relative to ω-Ti (lower in r²SCAN than its usual form), fcc Cu and α-Ga.", "Our list of phases has no other structure of this formula, so none was compared.", "r²SCAN can give a metal moments that are too large, or that the real one lacks, and can choose the wrong order."], "structure": {"cell": {"a": 9.095, "b": 4.205, "c": 7.788, "beta": 122.95}, "sites": [["Ti", "2a", 0, 0, 0], ["Ti", "4i", 0.3304, 0, 0.3259], ["Cu", "4i", 0.055, 0, 0.3899], ["Cu", "4i", 0.2773, 0, 0.9441], ["Ga", "4i", 0.3902, 0, 0.722]], "relaxed_in": "r²SCAN", "before_relaxation": {"source": "a calculated one from the Alexandria database", "space_group": "C2/m", "cell": {"a": 9.168, "b": 4.262, "c": 7.872, "beta": 123.85}, "sites": [["Ti", "2a", 0, 0, 0], ["Ti", "4i", 0.3332, 0, 0.3291], ["Cu", "4i", 0.055, 0, 0.3896], ["Cu", "4i", 0.2767, 0, 0.9442], ["Ga", "4i", 0.3896, 0, 0.7225]]}}, "values": {"formation_energy_eV_per_atom": -0.266, "energy_above_hull_meV_per_atom": 32, "cohesive_energy_eV_per_atom": 4.19, "band_gap_eV": 0.0, "states_at_fermi_level_per_eV_per_atom": 0.5, "unenhanced_sommerfeld_coefficient_mJ_per_K2_per_mol_of_atoms": 1.17, "density_g_per_cm3": 7.14, "volume_Å3_per_atom": 13.89, "magnetic_order": "antiferromagnetic", "kind_of_order_is_decided_in_this_method": true, "net_moment_μB_per_formula_unit": 0.0, "dimensions_of_bonding": 3, "is_polar": false, "nearest_neighbours_Å": {"Cu–Cu": 2.41, "Cu–Ga": 2.43, "Ti–Ti": 2.68}, "neighbours": {"Ti1": "2 Ti at 2.68 Å, 8 Cu (6 at 2.78 and 2 at 2.80 Å) and 4 Ga at 2.78 Å", "Ti2": "2 Ti at 2.68 and 2.79 Å, 8 Cu at 2.74 to 2.81 Å and 4 Ga (1 at 2.76, 2 at 2.79 and 1 at 2.83 Å)", "Cu1": "2 Cu at 2.41 and 2.71 Å, 3 Ga (2 at 2.43 and 1 at 2.72 Å) and 6 Ti (2 at 2.78, 1 at 2.80 and 3 at 2.81 Å)", "Cu2": "3 Cu (2 at 2.43 and 1 at 2.71 Å), 2 Ga at 2.44 and 2.71 Å and 6 Ti (1 at 2.74, 2 at 2.75 and 3 at 2.78 Å)", "Ga": "5 Cu at 2.43 to 2.72 Å and 6 Ti at 2.76 to 2.83 Å"}, "shortest_distances_of_other_pairs_Å": {"Ga–Ga": 3.65}, "lowest_mixture_of_other_formulas": [{"formula": "TiCuGa", "space_group": "P6_3/mmc", "share_of_atoms": 0.485, "formation_energy_eV_per_atom": -0.379, "structure_is_by_analogy": true}, {"formula": "TiCu4", "space_group": "Pnma", "share_of_atoms": 0.353, "formation_energy_eV_per_atom": -0.091, "structure_is_from": "the Materials Project"}, {"formula": "Ti5Ga3", "space_group": "I4/mcm", "share_of_atoms": 0.162, "formation_energy_eV_per_atom": -0.507, "structure_is_from": "the Materials Project"}], "energy_above_that_mixture_meV_per_atom": 32}, "notes_on_the_results": {"notes": ["The relaxed crystal is itself among the listed phases, one from Alexandria.", "Against the structure on which the magnetic orders were first compared, the lowest one's relaxation shifts atoms by up to 0.05 Å."]}, "run_times": {"relaxation_and_ground_state": ["The learned potential PET-MAD, first guess at the structure, which DFT may not use (9 atoms): 14 s on 4 vCPUs (AMD EPYC).", "r²SCAN single point, 2 runs (9 atoms): 13 s (72 k-points, spin-polarised) and 14 s (288 k-points, light settings) on 4 vCPUs (AMD EPYC).", "r²SCAN single point, 19 runs (spin-polarised): from 9 s to 50 s (both of those: 9 atoms, 288 k-points, light settings) on 16 vCPUs (AMD EPYC), summing to 7.3 min.", "r²SCAN relaxation, 3 runs (spin-polarised): from 23 s (9 atoms, 324 k-points, 5 steps) to 34 s (9 atoms, 324 k-points, 6 steps) on 16 vCPUs (AMD EPYC), summing to 90 s.", "r²SCAN single point with band energies (9 atoms, 768 k-points, bands at 482 k-points, spin-polarised): 62 s on 16 vCPUs (AMD EPYC).", "Together these used 2.7 vCPU-hours."]}}